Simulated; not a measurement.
{"formula": "Rb2ScInO4", "space_group": "P-3m1", "property": "refractive index and optical absorption", "method": {"name": "r²SCAN by independent particles, moved to HSE06's gap, without excitons, local fields, phonons or spin–orbit coupling", "program": "dft", "known_error": "In our tests on 54 crystals with direct gaps over 1.2 eV, it missed the refractive index measured below the gap by 3% on average, while Abbe numbers were about a quarter too high, and absorption near the edge was often only half the measured."}, "notes": ["The remaining notes are on the crystal's structure and ground state.", "The gap in r²SCAN is typically 20 to 30% too narrow, by our tests."], "values": {"refractive_index_at_long_wavelengths": 1.9, "electronic_permittivity": 3.6, "refractive_index_at_589_nm": 1.93, "refractive_index_at_589_nm_by_polarisation": {"across c": 1.96, "along c": 1.89}, "birefringence_at_long_wavelengths": 0.067, "birefringence_at_589_nm": 0.072, "abbe_number": 35, "onset_of_direct_absorption_at_1_per_μm_eV": 4.35, "onset_above_band_gap_eV": 0.14, "onset_of_direct_absorption_at_10_per_μm_eV": 5.09, "direct_absorption_at_589_nm_per_μm": 0, "efficiency_of_an_ideal_solar_cell_0.5_μm_thick_by_direct_absorption_percent": 0.0}, "structure": {"cell": {"a": 3.295, "c": 12.802}, "sites": [["Rb", "2d", "1/3", "2/3", 0.2485], ["Sc", "1a", 0, 0, 0], ["In", "1b", 0, 0, 0.5], ["O", "2d", "1/3", "2/3", 0.5889], ["O", "2d", "1/3", "2/3", 0.9171]], "relaxed_in": "r²SCAN", "starting_structure": "a calculated one from the Open Quantum Materials Database"}, "ground_state": {"method": "r²SCAN", "program": "dft", "energy_above_hull_meV_per_atom": 4, "magnetic_order": "none"}, "notes_on_the_results": {"notes": ["Every transition is moved up by 0.90 eV, which makes the least direct gap 4.21 eV, as in HSE06. That is also its band gap.", "The transition across r²SCAN's least direct gap, at Γ, is weak: its Kane energy 2|p|²/m is 0.30 eV, as a mean over polarisations (0.46 across c and 0.00 along c). That is summed over the 2 transitions within about 0.03 eV of the lowest. The first transition at that point whose mean Kane energy is 1 eV or more lies 0.11 eV higher.", "Some polarisation reaches 1 per μm at 4.32 eV, and at 4.57 eV all of them do, a spread of 0.25 eV. By axis, it is first reached at 4.57 eV across c and 4.32 eV along c.", "Up to 11 eV, the mean ε₂, smoothed by 0.1 eV, has peaks of 3.2 at 6.3 eV, 6.3 at 9.3 eV and 3.3 at 10.7 eV.", "The onsets share the error of HSE06's gap. In our tests on crystals other than halides to which it gave 4 to 6 eV, HSE06 missed 14 measured band gaps by 0.4 eV on average, nearly always too narrow, and 28 edges of absorption by as much, either way."]}, "run_times": {"this_property": ["HSE06 single point with band energies (8 atoms, 72 k-points, bands at 2 k-points): 13 s on 16 vCPUs (AMD EPYC).", "r²SCAN single point with independent-particle optics (8 atoms, 225 k-points, 64 bands, k·p interpolation between the k-points): 23 s on 4 vCPUs (AMD EPYC).", "r²SCAN single point with independent-particle optics (8 atoms, 225 k-points, 1 k-point for the optics, 19 empty bands): 9 s on 4 vCPUs (AMD EPYC).", "Together these used 5.6 vCPU-minutes."]}}